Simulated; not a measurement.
{"formula": "CsCo4Cl8", "space_group": "P3", "property": "band gap", "method": {"name": "HSE06, without phonons or spin–orbit coupling", "program": "dft", "known_error": "In our tests on 44 magnetic insulators of 3d metals, HSE06 missed the measured gap, mostly an edge of absorption, by 0.7 eV on average, and was usually too wide."}, "notes": ["HSE06 can hold up moments and open a false gap in a compound that is really a metal, as many with one d electron or a mixed valence are.", "The remaining notes are on the crystal's structure and ground state.", "r²SCAN+U+rVV10 can choose the wrong magnetic order, or give one to a crystal that really has none.", "With a U, an order of the d orbitals can distort a crystal far more than it really does."], "caution": "The crystal's structure or ground state is in some doubt; see the notes after the results.", "values": {"band_gap_eV": 0.61, "gap_type": "direct", "valence_top_at": "A", "conduction_bottom_at": "A", "least_direct_gap_eV": 0.61, "sizes_of_the_largest_moments_within_atomic_spheres_μB": {"Co": 2.58}}, "structure": {"cell": {"a": 6.453, "c": 9.03}, "sites": [["Cs", "1a", 0, 0, 0], ["Co", "1b", "1/3", "2/3", 0.2512], ["Co", "1b", "1/3", "2/3", 0.7431], ["Co", "1c", "2/3", "1/3", 0.2578], ["Co", "1c", "2/3", "1/3", 0.7388], ["Cl", "1b", "1/3", "2/3", 0.9973], ["Cl", "1c", "2/3", "1/3", 0.9983], ["Cl", "3d", 0.3264, 0.3221, 0.666], ["Cl", "3d", 0.3268, 0.004, 0.3318]], "relaxed_in": "r²SCAN+U+rVV10 (U = 2.3 eV on Co)", "starting_structure": "a calculated one from the Alexandria database"}, "ground_state": {"method": "r²SCAN+U+rVV10", "program": "dft", "energy_above_hull_meV_per_atom": 137, "band_gap_eV": 0.4, "magnetic_order": "ferrimagnetic"}, "notes_on_the_results": {"notes": ["Both edges belong to the minority spin.", "The remaining notes are on the crystal's structure and ground state.", "The crystal's structure is within 0.1 Å of space group P-31m.", "The crystal's relaxation began in space group P-31m with 13 atoms in the primitive cell, and didn't keep that symmetry.", "The lowest calculated mixture of competing phases rests on the fitted energy of Co, with which that metal's compounds are usually off by 0.1 eV for each of its atoms, and seldom by over 0.3. Alloys and other metal-rich compounds of Co are left out in r²SCAN+U+rVV10, and one of them might lower the mixture.", "Against the structure on which the magnetic orders were first compared, the lowest one's relaxation shifts atoms by up to 0.07 Å."]}, "run_times": {"this_property": ["HSE06 single point, 2 runs (13 atoms, 32 k-points, spin-polarised): 58 s to 1.9 min each on 16 vCPUs (Intel Xeon).", "PBEsol+U single point, 2 runs (13 atoms, 12 k-points, spin-polarised): 18 to 35 s each on 4 vCPUs (Intel Xeon).", "PBEsol+U search for the lowest filling of the orbitals (13 atoms, 12 k-points, spin-polarised, light settings): 1.8 min on 4 vCPUs (Intel Xeon).", "Together these used 56 vCPU-minutes."]}}